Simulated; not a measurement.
{"formula": "NiZn4", "space_group": "I4/m", "property": "optical response and colour of a metal", "method": {"name": "r²SCAN", "program": "dft", "known_error": "In our tests on 21 metals, its reflectance near 633 nm missed the measured one by 4 percentage points in the median, but by 19 to 28 in copper, TiN and AuAl₂, and in an earlier test by 38 in VN."}, "notes": ["The spectrum is that of independent particles, without local fields or spin–orbit coupling. The free electrons' damping isn't calculated, but taken as 0.1 eV. The transitions between bands are smeared by 0.1 eV, and their lifetimes, which would smooth peaks and dips, are left out.", "A reflectance is a flat surface's at normal incidence, and the colour is that of its mirror reflection in daylight. They and ε are means over polarisations. The film is free-standing and has that mean ε, and the sunlight is AM1.5G. The sphere is far smaller than the wavelength, and a value for a range is a mean over photon energy.", "The lowest plasmon is taken as the first energy at which ε₁ rises through zero with an ε₂ under 2, or under 5 if that zero is sharp. The strongest peak of energy loss can lie far higher. Over 8 eV ε₁ often grazes zero, so the plasmon can be many eV wide, and another zero could have counted. Its energy hasn't been tested against measurement."], "values": {"unscreened_plasma_energy_of_free_electrons_eV": 6.43, "least_unscreened_plasma_energy_over_polarisations_eV": 6.31, "polarisation_of_plasmon_and_onset": "none, as they are those of the mean ε", "lowest_plasmon_eV": 13.41, "interband_onset_eV": null, "reflectance_percent": {"450 nm": 63, "550 nm": 64, "633 nm": 64, "650 nm": 64}, "permittivity_at_633_nm": {"ε1": -7.7, "ε2": 26}, "interband_ε2": {"0.5 eV": 68, "0.75 eV": 55, "1 eV": 41, "1.25 eV": 31, "1.5 eV": 25, "2 eV": 26, "3 eV": 16, "5 eV": 6.4}, "plasmonic_quality_−ε1/ε2_at_633_nm": 0.29, "colour_CIELAB": {"L*": 84, "a*": -1, "b*": 1, "C*": 1}, "sunlight_absorbed_by_an_opaque_piece_percent": 31, "daylight_through_a_10_nm_film_percent": 16, "width_of_hyperbolic_range_eV": 0.0, "absorption_of_a_small_sphere_in_water_um2_per_um3": {"400 to 700 nm": 12, "700 to 1350 nm": 4.0}, "mean_interband_ε2_from_800_to_2500_nm": 42}, "structure": {"cell": {"a": 5.907, "c": 3.68}, "sites": [["Ni", "2a", 0, 0, 0], ["Zn", "8h", 0.2072, 0.3971, 0]], "relaxed_in": "r²SCAN", "starting_structure": "a calculated one from the Alexandria database"}, "ground_state": {"method": "r²SCAN", "program": "dft", "energy_above_hull_meV_per_atom": 49, "magnetic_order": "none"}, "notes_on_the_results": {"notes": ["The free electrons' plasma energy is 6.43 eV (6.3 across c and 6.7 along c). With the transitions between bands, the lowest plasmon lies at 13.41 eV, where the mean ε₁ rises through zero and ε₂, with the free electrons' part, is 1.0.", "The mean ε₂ of the transitions between bands is already over 1 at 0.3 eV, the lowest energy that is looked at, so no onset is given. A clear window, in which it stays under 1 just above the plasmon, is looked for only where the plasmon lies under 5 eV.", "Between 0.5 and 5 eV, a small sphere of it in water absorbs with its most prominent peak at 3.80 eV, where its cross-section for each volume is 39 μm² per μm³ and ε is −4.9 + 10i for the polarisation that absorbs most. By 5 eV that cross-section has risen further, to 60. The sphere's plasmon needs ε₁ near −3.5 and a small ε₂."]}, "run_times": {"this_property": ["r²SCAN single point with independent-particle optics (5 atoms, 1,215 k-points, 26 empty bands): 5.5 min on 4 vCPUs (AMD EPYC)."]}}